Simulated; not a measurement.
{"formula": "Li2MnN2", "space_group": "P-3m1", "property": "refractive index and optical absorption", "method": {"name": "r²SCAN by independent particles, moved to HSE06's gap, without excitons, local fields, phonons or spin–orbit coupling", "program": "dft", "known_error": "We have no test on magnets, and in our tests on 54 other crystals with direct gaps over 1.2 eV, it missed the refractive index measured below the gap by 3% on average."}, "notes": ["In a magnet one shift for all transitions is crude, and those within an ion's own shell, which colour many such crystals, are missing. Its magnetic order, with its orbitals, has less symmetry than the given structure, and so adds to any difference between polarisations. Domains, or warmth, would average that part out.", "The onsets share the error of HSE06's gap. In our tests on 44 magnetic insulators of 3d metals, HSE06 missed the measured gap, mostly an edge of absorption, by 0.7 eV on average, and was usually too wide.", "The remaining notes are on the crystal's structure and ground state.", "r²SCAN can choose the wrong magnetic order, or give one to a crystal that really has none."], "caution": "Some of these results are doubtful; see the notes after them.", "values": {"refractive_index_at_long_wavelengths": 2.98, "electronic_permittivity": 8.86, "refractive_index_at_589_nm": 3.53, "refractive_index_at_589_nm_by_polarisation": {"across c": 3.82, "along c": 2.86}, "birefringence_at_long_wavelengths": 0.527, "birefringence_at_589_nm": 0.961, "abbe_number": null, "onset_of_direct_absorption_at_1_per_μm_eV": 2.32, "onset_above_band_gap_eV": 0.24, "onset_of_direct_absorption_at_10_per_μm_eV": 2.42, "direct_absorption_at_589_nm_per_μm": 0.03, "efficiency_of_an_ideal_solar_cell_0.5_μm_thick_by_direct_absorption_percent": 15.4}, "structure": {"cell": {"a": 2.987, "c": 5.325}, "sites": [["Li", "2d", "1/3", "2/3", 0.3599], ["Mn", "1a", 0, 0, 0], ["N", "2d", "1/3", "2/3", 0.7961]], "relaxed_in": "r²SCAN", "starting_structure": "a calculated one from the Materials Project"}, "ground_state": {"method": "r²SCAN", "program": "dft", "energy_above_hull_meV_per_atom": 0, "magnetic_order": "antiferromagnetic"}, "notes_on_the_results": {"notes": ["Every transition is moved up by 0.73 eV, which makes the least direct gap 2.09 eV, as in HSE06. That is also its band gap, to within 0.02 eV.", "The transition across r²SCAN's least direct gap is forbidden or nearly so: its Kane energy 2|p|²/m is under 0.01 eV. The first transition at that point whose mean Kane energy is 1 eV or more lies 0.27 eV higher.", "Some polarisation reaches 1 per μm at 2.28 eV, and at 2.51 eV all of them do, a spread of 0.23 eV. By axis, it is first reached at 2.31 eV across c and 2.47 eV along c.", "Up to 9 eV, the mean ε₂, smoothed by 0.1 eV, has peaks of 10 at 2.9 eV, 12 at 4.1 eV and 13 at 4.9 eV.", "Light of 589 nm lies above the direct gap, so the index there is the real part of a complex one, which we haven't tested and which can change fast with the wavelength. The mean index rises by 0.6534 from 656 to 486 nm, for an Abbe number of 3.9, which doesn't count, since the crystal absorbs at or near those wavelengths.", "Sunlight (AM1.5G) offers 12.8 mA/cm² above the band gap of 2.08 eV, of which a film 500 nm thick on a mirror, with no reflection at its front, absorbs 9.4. With only the radiative loss of a perfect absorber with that gap, a film's efficiency would be 15.4%.", "The order of its spins splits polarisations that the given structure makes alike, so the spread of the onsets is unsure, and the birefringence may owe something to that order.", "The remaining notes are on the crystal's structure and ground state.", "A non-collinear magnetic order, of which none was calculated, is likely to be lower.", "In its magnetic order, a distortion shifts atoms by up to 0.01 Å, which is averaged out in the structure that is given.", "Without a U, the gap in r²SCAN of a compound with moments on an open d shell can be several times too narrow."]}, "run_times": {"this_property": ["HSE06 single point with band energies (20 atoms, 48 k-points, bands at 5 k-points, spin-polarised): 23 s on 16 vCPUs (AMD EPYC).", "r²SCAN single point with independent-particle optics (20 atoms, 384 k-points, 126 bands, k·p interpolation between the k-points, spin-polarised): 92 s on 16 vCPUs (Intel Xeon).", "r²SCAN single point with independent-particle optics (20 atoms, 384 k-points, 1 k-point for the optics, 44 empty bands, spin-polarised): 26 s on 16 vCPUs (AMD EPYC).", "Together these used 38 vCPU-minutes."]}}